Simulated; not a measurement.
{"title": "Ligand's removal by adsorbed hydrogen, on bare Mo(110): first CH₄ dissociates at a bond to H; and in this step the two parts join again and leave", "sort": "ligand's removal by adsorbed hydrogen", "process": "Steps of this sort occur in the reducing step of a metal's deposition. These molecules and this surface are one of many combinations that were calculated for comparison, and need not be a working process.", "equation": "Me* + H* → CH₄", "notation": "A star marks what is bound to the surface.", "surface": "bare Mo(110), carrying the product of CH₄ → Me* + H*", "molecules": ["CH₄, methane"], "series": [{"series": "on several surfaces: first CH₄ dissociates at a bond to H; and in this step the two parts join again and leave", "what_changes": "the surface", "here": "bare Mo(110)"}, {"series": "on bare Mo(110): first HL dissociates at a bond to H; and in this step the two parts join again and leave", "what_changes": "the ligand L", "here": "Me"}], "method": {"slab": "The slab was cut from the bulk crystal, with 4 atomic layers. The lowest 2 are held at the bulk's places. The cell has r²SCAN+rVV10's own lattice constants. For this record DFT relaxed all but the 32 held atoms of the slab's 69 (Mo₆₄CH₄), in a periodic cell of 10.89 by 10.89 Å at 109° (1.12 nm²) that is 25 Å high.", "dft": "Plane-wave PAW DFT in our DFT code, with a cutoff of 510 eV (around which the plane waves fade out), a 3×3 mesh of k-points centred on Γ, Gaussian smearing of 0.2 eV and a dipole correction. Each gas is one molecule in a box, at the same cutoff. Structures were converged on r²SCAN+rVV10's own forces, to 0.03 eV/Å unless a doubt says otherwise, by our optimiser, in which a learned potential only chooses the next point. Each energy is then a single point with a search for lower electronic states, magnetic ones included. The values in rev-vdW-DF2 and RPBE are such single points on r²SCAN+rVV10's structures, and not those methods' own minima or saddles. RPBE has no dispersion term, so can put a state that dispersion binds, as it does a large adsorbed molecule, far too high.", "search": "Paths were searched with the potential PET-MAD (PET-MAD-S 1.6, learned from r²SCAN without spin), with D3(BJ) added. From 1 choice of reacting atoms it relaxed 190 poses with the bonds half made, tried to climb from 2 of them to saddles, and drove the bonds from 20 other starts, and found 22 paths, repeats included. A second learned potential made 118 further searches for saddles. 4 of the lowest paths were then tried in DFT. The record gives one that runs downhill from the gas if there is one, and otherwise the lowest, preferring those without side reactions. Each saddle has a negative curvature in DFT, and was followed down on both sides. A lower path, or another reaction altogether, may exist.", "zero_point_terms": "They are harmonic, from the vibrations of 10 atoms at and around the reacting bonds, with all the others held. Each is for r²SCAN+rVV10's own states, and needn't suit a method whose value is between others.", "warnings": "The optimiser's points go through the program's interface for dynamics, which can warn of a trajectory's energy whenever the search jumps to an unrelated structure. A real change of electronic state at a given structure shows against its single point, and is then listed as a doubt."}, "known_errors": ["Too few measurements were found to check this sort of step. Against the barrier to H₂'s desorption from Cu(111), derived from experiments, r²SCAN+rVV10 was 0.10 eV too high (11% of its size). On the same structures the error was 0.01 eV (1%) in rev-vdW-DF2, 0.01 eV (1%) in RPBE.", "In 97 random steps of this kind, searched with one potential, a second search with twice the tries found a path more than 0.1 eV lower, or one with no barrier, in 16, where barriers averaged 0.9 eV. Three slower ones hadn't ended, and neither search can find a mechanism that wasn't among its routes.", "On our structures, mostly of non-metals, VASP's single points repeated 133 of r²SCAN+rVV10's barriers to 0.008 eV on average (1% of their mean size), and 159 reaction energies to 0.012 eV (1%). A finer k-mesh moved such values by under 0.01 eV on average (under 1%), and by 0.17 eV at most.", "Energies are electronic ones, extrapolated to no smearing, with no zero-point, thermal or entropy terms and no spin–orbit coupling. They hold for this slab and coverage, and the slab's size wasn't varied for this case."], "doubts": ["Some of these results are doubtful; see the notes after them."], "reacting_bonds": {"site_and_mechanism": "from neighbouring sites", "bonds_to_form": ["H66–C65"], "bonds_free_to_break_or_stay": ["H66–Mo52", "H66–Mo63", "H66–Mo64", "C65–Mo49", "C65–Mo52", "C65–Mo53"]}, "outcome": "One saddle was found on the path.", "values": [{"quantity": "barrier", "definition": "The energy of the saddle less that of the surface before the step. The path itself starts 0.40 eV above the latter, and no barrier between those two was calculated.", "eV": {"r²SCAN+rVV10": 1.58, "rev-vdW-DF2": 1.47, "RPBE": 1.35}, "agreement": "The slab's 2 methods with dispersion span 0.11 eV, or 7% of r²SCAN+rVV10's value.", "zero_point_term_to_add_eV": {"r²SCAN+rVV10": -0.02}}, {"quantity": "reverse barrier", "definition": "The energy of the saddle less that of the path's end.", "eV": {"r²SCAN+rVV10": 0.64, "rev-vdW-DF2": 0.65, "RPBE": 0.88}, "agreement": "The slab's 2 methods with dispersion span 0.01 eV, or 2% of r²SCAN+rVV10's value.", "zero_point_term_to_add_eV": {"r²SCAN+rVV10": -0.15}}, {"quantity": "reaction energy", "definition": "The energy of the products apart less that of the surface before the step. It's negative where the step releases energy. The surface after was relaxed from this path's end, and may not be in its lowest form.", "eV": {"r²SCAN+rVV10": 1.12, "rev-vdW-DF2": 0.92, "RPBE": 0.24}, "agreement": "The slab's 2 methods with dispersion agree on the sign, and span 0.20 eV, or 18% of r²SCAN+rVV10's value. RPBE, without dispersion, has the same sign as r²SCAN+rVV10.", "zero_point_term_to_add_eV": {"r²SCAN+rVV10": 0.12}}, {"quantity": "reaction energy before anything leaves", "definition": "The energy of the path's end less that of the surface before the step.", "eV": {"r²SCAN+rVV10": 0.94, "rev-vdW-DF2": 0.81, "RPBE": 0.47}, "agreement": "The slab's 2 methods with dispersion agree on the sign, and span 0.13 eV, or 14% of r²SCAN+rVV10's value. RPBE, without dispersion, has the same sign as r²SCAN+rVV10.", "zero_point_term_to_add_eV": {"r²SCAN+rVV10": 0.13}}, {"quantity": "desorption energy of what leaves", "definition": "The energy of the products apart less that of the path's end. It includes the surface's relaxation afterwards, and no barrier to it was searched for.", "eV": {"r²SCAN+rVV10": 0.18, "rev-vdW-DF2": 0.11, "RPBE": -0.23}, "agreement": "The slab's 2 methods with dispersion agree on the sign, and span 0.07 eV, or 39% of r²SCAN+rVV10's value. RPBE, without dispersion, has the opposite sign to r²SCAN+rVV10.", "zero_point_term_to_add_eV": {"r²SCAN+rVV10": -0.01}}], "rate_constants": {"about": "log₁₀ of rates in s⁻¹ over one saddle at one site, by harmonic transition-state theory. Each takes its method's energies, and r²SCAN+rVV10's quantum vibrations of the atoms that the zero-point terms cover, with those under 50 cm⁻¹ raised to that. The spread is that of the methods with dispersion. It isn't the whole error, since tunnelling, other paths, anharmonic motion and the other atoms' entropy are left out. None is given where a barrier is too low for the theory, or from a molecule that the method binds by under 3kT. They haven't been checked against measurements, and aren't rates of growth or etching.", "tables": [{"of": "From the surface before the step over the saddle.", "rates": [{"celsius": 100, "log10_per_second": {"r²SCAN+rVV10": -7.8, "rev-vdW-DF2": -6.2, "RPBE": -4.6}, "spread_in_decades": 1.6}, {"celsius": 200, "log10_per_second": {"r²SCAN+rVV10": -3.2, "rev-vdW-DF2": -1.9, "RPBE": -0.7}, "spread_in_decades": 1.3}, {"celsius": 300, "log10_per_second": {"r²SCAN+rVV10": -0.2, "rev-vdW-DF2": 0.9, "RPBE": 1.9}, "spread_in_decades": 1.1}, {"celsius": 400, "log10_per_second": {"r²SCAN+rVV10": 2.0, "rev-vdW-DF2": 2.8, "RPBE": 3.7}, "spread_in_decades": 0.8}]}, {"of": "Backwards from the path's end over the saddle. The molecule can desorb instead, so this doesn't rank gases by how readily they react.", "rates": [{"celsius": 100, "log10_per_second": {"r²SCAN+rVV10": 4.7, "rev-vdW-DF2": 4.5, "RPBE": null}, "spread_in_decades": 0.2}, {"celsius": 200, "log10_per_second": {"r²SCAN+rVV10": 6.0, "rev-vdW-DF2": null, "RPBE": null}}, {"celsius": 300, "log10_per_second": {"r²SCAN+rVV10": 6.9, "rev-vdW-DF2": null, "RPBE": null}}]}]}, "notes": ["A separate search over sites and conformers found no product of this equation alone that lies more than 0.05 eV below this path's."], "states": {"about": "All of these are r²SCAN+rVV10's, unless a key names another method. An atom's number is its place in the cell, and a bonded neighbour is any atom within about 1.3 times the sum of the covalent radii, which at a saddle can be a mere contact. Energies count from the surface before the step, with any arriving gas far away. An imaginary wavenumber is from DFT's curvature along a direction that the optimiser's model gave, so its size is a lower limit. Stiff vibrations are the harmonic ones above 1300 cm⁻¹, of the atoms around the reacting bonds alone. Where a molecule has no bound empty level, its LUMO is a state of its box. A d band's centre is taken from 10 eV below the Fermi level to 5 eV above. The dipole is the whole cell's, and is positive where its positive end is on top.", "in_order": [{"state": "the surface before the step", "is": "a minimum", "energy_eV": 0.0, "lengths_Å": {"H66–C65": 3.23, "H66–Mo52": 2.01, "H66–Mo63": 2.03, "H66–Mo64": 1.94, "C65–Mo49": 2.29, "C65–Mo52": 2.44, "C65–Mo53": 2.41}, "stiff_vibrations_per_cm": [1314, 1349, 2745, 2785, 2887], "bonded_neighbours_Å": {"Mo49": "C65 2.29, 10 Mo at 2.67 to 3.15", "Mo52": "H66 2.01, C65 2.44, 10 Mo at 2.69 to 3.16", "Mo53": "C65 2.41, 10 Mo at 2.65 to 3.18", "Mo63": "H66 2.03, 10 Mo at 2.65 to 3.16", "Mo64": "H66 1.94, 10 Mo at 2.64 to 3.15", "C65": "H68 1.11, H67 1.12, H69 1.12, Mo49 2.29, Mo53 2.41, Mo52 2.44", "H66": "Mo64 1.94, Mo52 2.01, Mo63 2.03"}, "bader_charges_e": {"Mo49": 0.2, "Mo52": 0.28, "Mo53": 0.13, "Mo63": 0.09, "Mo64": 0.12, "C65": -0.56, "H66": -0.49}, "work_function_eV": 4.45, "d_band_centres_from_the_fermi_level_eV": {"Mo49": -0.39, "Mo52": -0.53, "Mo53": -0.42, "Mo63": -0.45, "Mo64": -0.44}, "dipole_e_Å": 0.25}, {"state": "the path's start", "is": "a minimum", "energy_eV": 0.4, "lengths_Å": {"H66–C65": 2.33, "H66–Mo52": 1.87, "H66–Mo63": 4.71, "H66–Mo64": 3.6, "C65–Mo49": 2.54, "C65–Mo52": 4.16, "C65–Mo53": 2.34}, "other_bonds_since_the_reactants": "Mo49–H66, Mo53–H66 and Mo54–C65 formed"}, {"state": "the saddle", "is": "a saddle", "energy_eV": 1.58, "lengths_Å": {"H66–C65": 1.49, "H66–Mo52": 2.09, "H66–Mo63": 4.87, "H66–Mo64": 3.69, "C65–Mo49": 2.48, "C65–Mo52": 3.56, "C65–Mo53": 2.58}, "angles_deg": {"Mo52–H66–C65": 166, "Mo63–H66–C65": 141, "Mo64–H66–C65": 122, "Mo49–C65–H66": 51, "Mo52–C65–H66": 8, "Mo53–C65–H66": 52}, "imaginary_wavenumber_per_cm": 963, "stiff_vibrations_per_cm": [1410, 1447, 2918, 3014, 3112], "bonded_neighbours_Å": {"Mo49": "H66 1.93, C65 2.48, 10 Mo at 2.69 to 3.18", "Mo52": "H66 2.09, 10 Mo at 2.61 to 3.16", "Mo53": "H66 2.03, C65 2.58, 10 Mo at 2.68 to 3.17", "Mo63": "10 Mo at 2.64 to 3.14", "Mo64": "10 Mo at 2.65 to 3.18", "C65": "H67 1.09, H68 1.10, H69 1.10, Mo49 2.48, Mo53 2.58", "H66": "Mo49 1.93, Mo53 2.03, Mo52 2.09"}, "bader_charges_e": {"Mo49": 0.18, "Mo52": 0.01, "Mo53": 0.14, "Mo63": -0.07, "Mo64": -0.06, "C65": -0.36, "H66": -0.2}, "work_function_eV": 4.42, "dipole_e_Å": 0.27}, {"state": "the path's end", "is": "a minimum", "energy_eV": 0.94, "lengths_Å": {"H66–C65": 1.1, "H66–Mo52": 3.14, "H66–Mo63": 5.42, "H66–Mo64": 4.01, "C65–Mo49": 2.97, "C65–Mo52": 4.1, "C65–Mo53": 4.09}, "stiff_vibrations_per_cm": [1314, 1330, 1510, 1540, 2892, 2989, 3096, 3156], "bonded_neighbours_Å": {"Mo49": "10 Mo at 2.69 to 3.16", "Mo52": "10 Mo at 2.63 to 3.17", "Mo53": "10 Mo at 2.63 to 3.17", "Mo63": "10 Mo at 2.65 to 3.14", "Mo64": "10 Mo at 2.63 to 3.16", "C65": "H67 1.09, H69 1.09, H68 1.10, H66 1.10", "H66": "C65 1.10"}, "bader_charges_e": {"Mo49": 0.03, "Mo52": -0.07, "Mo53": -0.06, "Mo63": -0.07, "Mo64": -0.07, "C65": -0.05, "H66": -0.03}, "work_function_eV": 4.41, "dipole_e_Å": 0.28}, {"state": "the surface after the step", "is": "a minimum", "bonded_neighbours_Å": {"Mo49": "10 Mo at 2.65 to 3.14", "Mo52": "10 Mo at 2.65 to 3.14", "Mo53": "10 Mo at 2.65 to 3.14", "Mo63": "10 Mo at 2.65 to 3.14", "Mo64": "10 Mo at 2.65 to 3.14"}, "bader_charges_e": {"Mo49": -0.07, "Mo52": -0.07, "Mo53": -0.07, "Mo63": -0.07, "Mo64": -0.07}, "work_function_eV": 4.74, "dipole_e_Å": 0.08}, {"state": "the leaving gas", "is": "a molecule of CH₄", "lengths_Å": {"H66–C65": 1.09}, "bonded_neighbours_Å": {"C65": "H69 1.09, H66 1.09, H68 1.09, H67 1.09", "H66": "C65 1.09"}, "bader_charges_e": {"C65": 0.02, "H66": 0.0}, "homo_lumo_gap_eV": {"r²SCAN+rVV10": 9.74}}]}, "structures": {"about": "Positions in Å of the reacting groups and the atoms that hold them, with the vacuum along +z. The slab is periodic in its plane, so two bonded atoms may be printed a cell apart. The minima and saddles are r²SCAN+rVV10's.", "the path's start": "Mo49 3.63 5.18 12.66; Mo52 4.54 2.51 12.57; Mo53 6.38 5.14 12.67; Mo54 5.42 7.71 12.61; Mo63 2.72 0.00 12.57; Mo64 1.82 2.59 12.59; C65 5.19 6.19 14.39; H66 4.97 4.02 13.58; H67 4.23 5.82 14.80; H68 5.27 7.25 14.75; H69 5.97 5.64 14.95", "the saddle": "Mo49 3.64 5.18 12.68; Mo52 4.53 2.52 12.55; Mo53 6.35 5.10 12.65; Mo54 5.45 7.75 12.54; Mo63 2.72 0.00 12.58; Mo64 1.80 2.58 12.59; C65 4.92 5.25 14.80; H66 4.92 4.19 13.75; H67 4.85 4.44 15.52; H68 4.15 6.00 14.99; H69 5.90 5.74 14.92", "the path's end": "Mo49 3.63 5.14 12.65; Mo52 4.54 2.55 12.57; Mo53 6.37 5.14 12.57; Mo54 5.45 7.71 12.58; Mo63 2.72 0.00 12.59; Mo64 1.81 2.56 12.58; C65 3.64 5.15 15.62; H66 4.32 4.60 14.94; H67 3.14 4.42 16.25; H68 2.88 5.71 15.06; H69 4.24 5.85 16.20"}, "notes_on_the_results": {"doubts": ["The path's start lies 0.40 eV above the surface before the step. No path up to it was converged, so a higher saddle may lie there."]}, "run_times": ["search for the lowest product with the learned potential PET-MAD and D3(BJ), 2 runs (69 atoms): 69 to 266 s each on 16 vCPUs (AMD EPYC).", "first guesses at the step's saddles with the learned potential PET-MAD and D3(BJ), 2 runs (69 atoms): 142 to 161 s each on 16 vCPUs (Intel Xeon).", "relaxations with a learned potential, and not DFT, 2 runs (64 to 69 atoms): 3 to 35 s each on one shared H100.", "checks of the proposed structures with the learned potential PET-MAD and D3(BJ), 3 runs (69 atoms): 12 to 61 s each on 8 vCPUs (AMD EPYC, Intel Xeon).", "r²SCAN+rVV10 relaxation in our DFT code, with the learned potential PET-MAD choosing the steps, 9 runs (64 to 69 atoms): 86 to 229 s each on 16 vCPUs (AMD EPYC).", "r²SCAN+rVV10 single point in our DFT code, with a search for lower electronic states, 12 runs (64 to 69 atoms): 510 to 2,951 s each on 16 vCPUs (AMD EPYC, Intel Xeon).", "r²SCAN+rVV10 relaxation of a molecule in our DFT code, with the learned potential PET-MAD choosing the steps, 2 runs (5 atoms): 12 to 22 s each on 8 vCPUs (AMD EPYC, Intel Xeon).", "r²SCAN+rVV10 single point of a molecule in our DFT code, with a search for lower electronic states, 2 runs (5 atoms): 13 to 35 s each on 8 vCPUs (AMD EPYC).", "search for the step's paths with the learned potential PET-MAD and D3(BJ) (69 atoms): 486 s on 16 vCPUs (AMD EPYC).", "searches for saddles and their ends with a learned potential, and not DFT, 3 runs (69 atoms): 7 to 104 s each on one shared H100.", "turning groups about their bonds, with no energies: 2 s on 4 vCPUs (AMD EPYC).", "r²SCAN+rVV10 search for saddles and their ends in our DFT code, with the learned potential PET-MAD choosing the steps (69 atoms): 2,957 s on 16 vCPUs (AMD EPYC).", "rev-vdW-DF2 single point of a molecule in our DFT code, with a search for lower electronic states (5 atoms): 10 s on 8 vCPUs (AMD EPYC).", "RPBE single point of a molecule in our DFT code, with a search for lower electronic states (5 atoms): 6 s on 8 vCPUs (AMD EPYC).", "rev-vdW-DF2 single point in our DFT code, with a search for lower electronic states (69 atoms): 445 s on 16 vCPUs (Intel Xeon 6975P-C).", "RPBE single point in our DFT code, with a search for lower electronic states (69 atoms): 606 s on 16 vCPUs (AMD EPYC 9755).", "rev-vdW-DF2 single points on 3 structures in our DFT code, with a search for lower electronic states (69 atoms): 1,416 s on 16 vCPUs (Intel Xeon 6975P-C).", "RPBE single points on 3 structures in our DFT code, with a search for lower electronic states (69 atoms): 943 s on 16 vCPUs (AMD EPYC).", "r²SCAN+rVV10 force constants by finite differences in our DFT code, 4 runs (64 to 69 atoms): 1,464 to 4,483 s each on 16 vCPUs (AMD EPYC 9755, Intel Xeon, Intel Xeon Platinum 8488C).", "r²SCAN+rVV10 force constants by finite differences in our DFT code (5 atoms): 51 s on 8 vCPUs (AMD EPYC)."]}